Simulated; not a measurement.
{"formula": "Li2PbTiCl8", "space_group": "P-1", "property": "relaxed structure and formation energy", "method": {"name": "r²SCAN+rVV10", "program": "dft"}, "notes": ["The values with spin–orbit coupling rest on a further run, with no atom moved. All the others leave it out. In our tests on four compounds of Pb, formation energies lay 0.12 eV per atom below measured enthalpies on average without the coupling, and 0.03 below with it.", "The hull is built from a list of measured and predicted phases of these elements, in the same method. Most of those were relaxed by a learned potential and then loosely by DFT, which in a few left the potential's cell as it was.", "In our tests the cohesive energies of 22 transition metals missed by 0.4 eV per atom on average, and a compound carries its elements' errors in proportion.", "Without spin–orbit coupling, which lowers free atoms of Tl, Pb, Bi and Po, the cohesive energy is too high.", "A label such as Cl1 counts that element's sites, in the structure's order.", "Our list of phases has no other structure of this formula, so none was compared."], "caution": "Some of these results are doubtful; see the notes after them.", "structure": {"cell": {"a": 6.181, "b": 6.345, "c": 8.06, "alpha": 69.11, "beta": 89.71, "gamma": 79.61}, "sites": [["Li", "2i", 0.4641, 0.33, 0.1893], ["Pb", "1a", 0, 0, 0], ["Ti", "1b", 0, 0, 0.5], ["Cl", "2i", 0.0834, 0.2666, 0.2186], ["Cl", "2i", 0.1343, 0.2136, 0.6456], ["Cl", "2i", 0.3457, 0.7746, 0.5274], ["Cl", "2i", 0.4286, 0.7286, 0.0715]], "relaxed_in": "r²SCAN+rVV10", "before_relaxation": {"source": "a calculated one from the Alexandria database", "space_group": "P-1", "cell": {"a": 6.446, "b": 6.836, "c": 8.183, "alpha": 69.7, "beta": 88.7, "gamma": 79.57}, "sites": [["Li", "2i", 0.4648, 0.3428, 0.1865], ["Pb", "1a", 0, 0, 0], ["Ti", "1b", 0, 0, 0.5], ["Cl", "2i", 0.116, 0.2255, 0.2262], ["Cl", "2i", 0.129, 0.1986, 0.6456], ["Cl", "2i", 0.3247, 0.7713, 0.5465], ["Cl", "2i", 0.3987, 0.7198, 0.0639]]}}, "values": {"formation_energy_eV_per_atom": -1.809, "energy_above_hull_meV_per_atom": 56, "cohesive_energy_eV_per_atom": 3.62, "band_gap_eV": 1.71, "gap_is_direct": false, "least_direct_gap_eV": 1.73, "density_g_per_cm3": 3.16, "volume_Å3_per_atom": 24.16, "magnetic_order": "none", "formation_energy_with_spin_orbit_eV_per_atom": -1.783, "band_gap_with_spin_orbit_eV": 1.67, "least_direct_gap_with_spin_orbit_eV": 1.69, "dimensions_of_bonding": 3, "is_polar": false, "nearest_neighbours_Å": {"Ti–Cl": 2.31, "Li–Cl": 2.33, "Pb–Cl": 2.82}, "neighbours": {"Li": "4 Cl at 2.33 to 2.45 Å [LiCl₄, with angles of 96 to 132°]", "Pb": "6 Cl (2 at 2.82, 2 at 2.88 and 2 at 2.95 Å) [PbCl₆ octahedron, angles 71 to 109°]", "Ti": "6 Cl (2 at 2.31, 2 at 2.34 and 2 at 2.42 Å) [TiCl₆ octahedron]", "Cl1": "1 Ti at 2.42 Å, 1 Li at 2.45 Å and 1 Pb at 2.95 Å", "Cl2": "1 Ti at 2.34 Å and 1 Pb at 2.88 Å (Ti–Cl–Pb 101°)", "Cl3": "1 Ti at 2.31 Å and 1 Li at 2.39 Å", "Cl4": "2 Li at 2.33 and 2.34 Å (84° apart) and 1 Pb at 2.82 Å"}, "shortest_distances_of_other_pairs_Å": {"Li–Li": 3.13, "Li–Ti": 3.93}, "lowest_mixture_of_other_formulas": [{"formula": "TiCl4", "space_group": "C2/c", "share_of_atoms": 0.417, "formation_energy_eV_per_atom": -1.897, "structure_is_by_analogy": true}, {"formula": "LiCl", "space_group": "Fm-3m", "share_of_atoms": 0.333, "formation_energy_eV_per_atom": -2.126, "structure_is_from": "the Materials Project"}, {"formula": "PbCl2", "space_group": "Pnma", "share_of_atoms": 0.25, "formation_energy_eV_per_atom": -1.464, "structure_is_from": "the Materials Project"}], "energy_above_that_mixture_meV_per_atom": 56}, "notes_on_the_results": {"notes": ["DFT reaches this structure both by itself and after a learned potential has taken the relaxation's first steps. No distortion of lower symmetry was looked for, except any that an order of spins or orbitals brings, so the crystal may be unstable against one.", "Through its 4 Cl, Li shares an edge with 1 Li, and corners with 3 Pb and 2 Ti. Through its 6 Cl, Pb shares edges with 2 Ti, and corners with 6 Li. Through its 6 Cl, Ti shares edges with 2 Pb, and corners with 4 Li.", "The formation energy is relative to bcc Li, fcc Pb, ω-Ti (lower in r²SCAN+rVV10 than its usual form) and Cl₂ molecules.", "The TiCl₄ in the mixture lies 12 meV per atom below a measured form, which is in space group P2_1/c (COD 2201249).", "No moments survive from a start with parallel spins.", "The band gap is indirect, from a point near k = (−0.04, 0.21, 0.48) to the zone-boundary point k = (0, 0.5, 0.5). The least direct gap lies at a point near k = (−0.03, 0.22, 0.49). Here k is in the reciprocal axes of the conventional cell.", "Spin–orbit coupling narrows the gap in r²SCAN+rVV10 little, if at all. In our tests on such compounds of Pb, Bi or Po, that gap was typically 20 to 30% narrower than HSE06's, which may itself be too wide."], "on_the_method": {"known_error": "On compounds with a large volume per atom in our tests, it missed measured formation enthalpies by 0.06 eV per atom and volumes by 1.7% on average. Its competing phases and elements may have used any of our builds. Put on one zero, their energies agreed within 0.13 meV per atom in nine of ten, but about one magnetic run in fifty ended in another state."}}, "run_times": {"relaxation_and_ground_state": ["The learned potential PET-MAD, first guess at the structure, which DFT may not use (12 atoms): 17 s on 4 vCPUs (AMD EPYC).", "r²SCAN+rVV10 single point, 3 runs (12 atoms): from 5 s (144 k-points) to 10 s (36 k-points, spin-polarised) on 16 vCPUs, summing to 23 s.", "r²SCAN+rVV10 single point (12 atoms, 24 k-points): 11 s on 4 vCPUs (Intel Xeon).", "r²SCAN+rVV10 relaxation, 3 runs (12 atoms): from 3 s (24 k-points, 2 steps) to 5 s (36 k-points, 6 steps) on 16 vCPUs (AMD EPYC), summing to 12 s.", "r²SCAN+rVV10 single point with band energies, 4 runs (12 atoms, 45 k-points): from 8 s (bands at 68 k-points) to 24 s (bands at 101 k-points) on 16 vCPUs (Intel Xeon), summing to 51 s.", "r²SCAN+rVV10+SOC single point with band energies (12 atoms, 24 k-points, bands at 13 k-points): 12 s on 16 vCPUs (Intel Xeon).", "Together these used 28 vCPU-minutes."]}}